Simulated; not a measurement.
{"formula": "RhTaO4", "space_group": "I4_1md", "property": "surface energy and band edges", "of": {"face": "(1 0 1)", "terminations": ["half a plane of Rh, with O at 0.84 Å beneath it as cut", "half a plane of Rh, with O at 0.92 Å beneath it as cut"]}, "method": {"name": "r²SCAN on a slab, with HSE06 for the band edges that are marked so", "program": "dft", "known_error": "In our tests on ten faces, ionisation energies were on average 0.4 eV off in HSE06 and 0.8 in r²SCAN, and up to 1.1 and 1.7 too low (MgO), and seven faces' affinities 0.3 and 0.4 eV off on average, and up to 0.9 and 1.2; the surface energy is untested."}, "notes": ["The band edges given are the crystal's own.", "The surface stress is rough: in our test on one face of a metal, it went from 0.8 to 1.9 N/m with the mesh and the thickness.", "The cut leaves half of one plane on each side, and a face that ends in a whole plane can have very different values.", "The cut breaks 13.3 Rh–O (1.99 to 2.07 Å) and 3.3 Ta–O (2.02 Å) bonds per nm², for the two new faces together.", "The slab's two sides differ, so its energy and stress are their means, and any pair of numbers is in the order of the terminations.", "The slab is bare and stoichiometric. A learned potential (PET-OMat) chose its cut and starting positions, from which r²SCAN relaxed it, with its middle held. A reconstruction may have been missed.", "The values leave out spin–orbit coupling.", "The remaining notes are on the crystal's structure and ground state.", "In our tests on compounds of Rh, Ir, Pd, Pt or Au with oxygen or a halogen, the gap in r²SCAN was typically 30 to 50% narrower than HSE06's, which may itself be too wide."], "caution": "Some of these results are doubtful; see the notes after them.", "structure": {"cell": {"a": 6.681, "c": 6.031}, "sites": [["Rh", "4a", 0, 0, 0], ["Ta", "4a", 0, 0, 0.4871], ["O", "8b", 0, 0.1972, 0.7416], ["O", "8b", 0, 0.2016, 0.2599]], "relaxed_in": "r²SCAN", "starting_structure": "a calculated one from the Materials Project", "slab": {"atoms": 120, "thickness_A": 22.4, "surface_cell": {"a": 5.6, "b": 10.99, "gamma": 102.4}}}, "values": {"mean_surface_energy_J_per_m2": 1.77, "ionisation_energy_eV": [5.76, 4.8], "electron_affinity_eV": [4.43, 3.46], "ionisation_energy_hse06_eV": [6.65, 5.13], "electron_affinity_hse06_eV": [3.91, 2.38], "work_function_eV": [5.64, 4.67], "mean_tensile_surface_stress_averaged_over_directions_N_per_m": 0.0, "outer_atoms_move_out_from_slab_middle_A": [{"Rh": -0.63}, {"Rh": -0.45}]}, "ground_state": {"method": "r²SCAN", "program": "dft", "energy_above_hull_meV_per_atom": 12, "magnetic_order": "none"}, "notes_on_the_results": {"notes": ["The slab has no gap, because its faces have states of their own or charge passes between them. Moments or a larger reconstruction could open a gap and lower the energy.", "HSE06 was run on a mesh that is coarse for a slab with no gap, so its band edges are less sure.", "HSE06 changes the step in potential across the face by 0.6 eV, far more than usual, so its band edges are less sure.", "The remaining notes are on the crystal's structure and ground state.", "The crystal lies 12 meV per atom above another structure of this formula, one from our own calculations in space group P-42_1m."]}, "run_times": {"this_property": ["The learned potential PET-OMat, first guess at the structure, which DFT may not use (12 atoms): 9 s on 4 vCPUs (AMD EPYC).", "The learned potential PET-OMat, screening and relaxations of candidate slabs, 3 runs (at most 128 atoms): from 54 s (1 face) to 4.9 min (13 faces) on 16 vCPUs (Intel Xeon), summing to 7.7 min.", "r²SCAN relaxation in a fixed cell, 7 runs (cell with vacuum): from 22 s (36 atoms, 9 k-points, 6 steps) to 9.9 min (120 atoms, 28 k-points, 9 steps) on 16 vCPUs (Intel Xeon), summing to 20 min.", "r²SCAN single point, 13 runs: from 20 s (36 atoms, 25 k-points, cell with vacuum) to 15 min (120 atoms, 50 k-points, cell with vacuum) on 16 vCPUs, summing to 44 min.", "r²SCAN single point, 6 runs: from 14 s (12 atoms, 96 k-points) to 46 s (48 atoms, 9 k-points, cell with vacuum) on 4 vCPUs (Intel Xeon), summing to 3.1 min.", "r²SCAN single point with band energies, 2 runs (25 k-points, cell with vacuum): 2.1 min (60 atoms, bands at 38 k-points) and 5.1 min (72 atoms, bands at 16 k-points) on 16 vCPUs (Intel Xeon).", "r²SCAN single point with band energies, 2 runs (12 atoms, bands at 1 k-point): 8 s (45 k-points) and 10 s (5×5×5 k-mesh) on 4 vCPUs (Intel Xeon).", "HSE06 single point with band energies (12 atoms, 5×5×5 k-mesh, bands at 3 k-points): 42 s on 16 vCPUs (Intel Xeon).", "HSE06 single point, 3 runs (cell with vacuum): from 76 s (36 atoms, 9 k-points) to 6.5 min (72 atoms, 8 k-points) on 16 vCPUs (Intel Xeon), summing to 10 min.", "Together these used 24 vCPU-hours.", "These runs were for 4 cuts of its faces together."]}}